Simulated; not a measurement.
{"formula": "C2H4N4O", "space_group": "P2_1/c", "property": "orbital make-up of the electronic states", "method": {"name": "r²SCAN+rVV10, with Löwdin's projections of the states", "program": "our DFT code", "known_error": "In our tests on 61 crystals, our DFT code and VASP agreed within 0.05 eV on a centre and 1 point on a share nine times in ten, but another choice of orbitals often changes a share by 10 to 60% of itself, and typically moves a centre by 0.1 eV, or by 0.3 for an early metal's d and 0.7 for a metal's p."}, "notes": ["Our DFT code projects the states on free atoms' orbitals, made orthogonal by Löwdin's method, and our own script averages over energy, so counts and shares are approximate.", "A shell's centre is the mean energy of the middle 80% of its filled states, over all its element's atoms, and its marks are the means around their 10% and 90% points. Its count includes its share of the bonds, so a formally empty shell has one too.", "What a shell has below the lowest energy that is counted, as in the 2s bands of N, O and F, is left out, so its count can be short.", "Energies are from the valence-band top, and states are counted down to −12 eV. A shell may have gaps between its marks, so its centre is a mean and needn't be a level. Weight in a distant band can pull a mark far out, and the centre too.", "The shares of the highest filled and the lowest empty state are means over any states that are degenerate with them. Those within 0.3 eV can differ, since a flatter band nearby can outweigh that state.", "The rest of the states lies in shells that aren't named, such as most elements' outer s, or in no orbital, as between the atoms.", "The remaining notes are on the crystal's structure and ground state.", "In a crystal of molecules, the gap in r²SCAN+rVV10 was typically 35 to 45% narrower than by G₀W₀ in our tests."], "structure": {"cell": {"a": 6.304, "b": 5.088, "c": 13.565, "beta": 108.73}, "sites": [["C", "4e", 0.1586, 0.2367, 0.4085], ["C", "4e", 0.2653, 0.2177, 0.5252], ["H", "4e", 0.0551, 0.0179, 0.2746], ["H", "4e", 0.1717, 0.6611, 0.8884], ["H", "4e", 0.1533, 0.1872, 0.0616], ["H", "4e", 0.4227, 0.1718, 0.0467], ["O", "4e", 0.1019, 0.0422, 0.87], ["N", "4e", 0.1314, 0.0168, 0.3535], ["N", "4e", 0.3077, 0.559, 0.0576], ["N", "4e", 0.3491, 0.6028, 0.1505], ["N", "4e", 0.387, 0.6678, 0.2342]], "relaxed_in": "r²SCAN+rVV10", "starting_structure": "a measured one from the Crystallography Open Database"}, "values": {"filled_shells": {"C 2p": {"electrons_per_atom": 2.4, "centre_eV": -5.65, "lower_mark_eV": -8.5, "upper_mark_eV": -2.6}, "H 1s": {"electrons_per_atom": 0.6, "centre_eV": -6.06, "lower_mark_eV": -8.9, "upper_mark_eV": -2.1}, "O 2p": {"electrons_per_atom": 4.7, "centre_eV": -2.54, "lower_mark_eV": -6.3, "upper_mark_eV": -0.4}, "N 2p": {"electrons_per_atom": 3.3, "centre_eV": -4.71, "lower_mark_eV": -8.4, "upper_mark_eV": -0.4}}, "shares_within_0.3_eV_of_the_valence_band_top_percent": {"N 2p": 71, "O 2p": 18, "H 1s": 5, "C 2p": 4, "the rest": 2}, "shares_within_0.3_eV_of_the_conduction_band_bottom_percent": {"N 2p": 82, "C 2p": 5, "H 1s": 2, "O 2p": 1, "the rest": 10}, "shares_of_the_highest_filled_state_percent": {"N 2p": 64, "O 2p": 24, "H 1s": 5, "C 2p": 5, "the rest": 2}, "shares_of_the_lowest_empty_state_percent": {"N 2p": 79, "H 1s": 5, "C 2p": 5, "O 2p": 1, "the rest": 11}}, "ground_state": {"method": "r²SCAN+rVV10", "program": "our DFT code", "energy_above_hull_meV_per_atom": 300, "magnetic_order": "none"}, "notes_on_the_results": {"notes": ["The remaining notes are on the crystal's structure and ground state.", "Its volume ends 6% smaller than in the measured structure from which it began. The calculation leaves out thermal and zero-point expansion."]}, "run_times": {"this_property": ["Our DFT code, r²SCAN+rVV10 single point with density of states (44 atoms, 60 k-points, 495-point k-mesh for the density of states): 51 s on 16 vCPUs (AMD EPYC)."]}}